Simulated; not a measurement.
{"formula": "CuAu2F8", "space_group": "P-1", "property": "Bader charges", "method": {"name": "r²SCAN+U+rVV10 (U = 3 eV on Cu), with Bader's analysis of the density", "program": "our DFT code", "known_error": "In our tests on over 100 crystals, our DFT code's and VASP's mean charges of an element differed by 0.01 e in the median, and by about 0.3 e at most, in perchlorates, where our DFT code's match a calculation with all the electrons."}, "notes": ["A Bader charge is not an oxidation state: in a salt it's usually smaller, and in an alloy it also counts how the atoms share the space.", "Our own script averages the atoms' charges, and gives any maximum of the density on a bond between two like atoms of a non-metal or metalloid to those atoms.", "The values leave out spin–orbit coupling.", "The remaining notes are on the crystal's structure and ground state.", "In our tests on five chlorides and bromides, the gap in r²SCAN with a U was up to 1.5 eV too narrow. We have tested no fluoride, whose gap may be several eV too narrow.", "With spin–orbit coupling a gap in r²SCAN+U+rVV10 is usually too narrow, so it needn't be nearer the real one than the gap without.", "r²SCAN+U+rVV10 can choose the wrong magnetic order, or give one to a crystal that really has none.", "Where Cu is beyond divalent, the gap and the moments can be false: r²SCAN with a U gave both to LaCuO₃, whose films are paramagnetic metals (Wang et al., arXiv:2504.07369, 2025)."], "values": {"mean_charges_e": {"Cu": 1.48, "Au": 1.59, "F": -0.58}, "mean_basin_volumes_Å3": {"Cu": 9.2, "Au": 16.2, "F": 12.9}}, "structure": {"cell": {"a": 5.398, "b": 5.151, "c": 5.576, "alpha": 83.22, "beta": 71.2, "gamma": 82.31}, "sites": [["Cu", "1a", 0, 0, 0], ["Au", "2i", 0.3496, 0.2543, 0.3263], ["F", "2i", 0.0589, 0.247, 0.6382], ["F", "2i", 0.11, 0.2736, 0.1213], ["F", "2i", 0.3473, 0.7729, 0.9804], ["F", "2i", 0.4138, 0.7527, 0.4817]], "relaxed_in": "r²SCAN+U+rVV10 (U = 3 eV on Cu)", "starting_structure": "a calculated one from the Alexandria database"}, "ground_state": {"method": "r²SCAN+U+rVV10", "program": "our DFT code", "energy_above_hull_meV_per_atom": 15, "magnetic_order": "antiferromagnetic"}, "notes_on_the_results": {"notes": ["The remaining notes are on the crystal's structure and ground state.", "The crystal lies 15 meV per atom above another structure of this formula, one built by analogy with a form of AgAu₂F₈, in space group P2_1/c."]}, "run_times": {"this_property": ["Our DFT code, r²SCAN+U+rVV10 single point with Bader charges (22 atoms, 168 k-points, spin-polarised): 58 s on 16 vCPUs (AMD EPYC)."]}}